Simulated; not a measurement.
{"formula": "FeSi", "space_group": "P2_13", "property": "the elastic constants, and the bulk, shear and Young's moduli", "method": {"name": "small strains, starting from the crystal as relaxed in PBE", "program": "our DFT code", "run_in": "PBE", "as_run": ["Our DFT code strained the relaxed crystal, in PBE."], "in_general": "The cell is strained slightly along each independent direction, its atoms are relaxed, and the elastic constants are read from the stresses, in the ground state's own method and magnetic order. The moduli are Hill's means for a dense polycrystal at 0 K. They say how a perfect crystal gives at first, and nothing of when it yields or breaks. Our DFT code, VASP or ABINIT gives the forces and stresses, and our own scripts fit the constants to them. Outside our DFT code they also relax the atoms, and they correct VASP's stress for its cutoff."}, "notes": ["Our DFT code strained the relaxed crystal, in PBE."], "structure": {"cell": {"a": 4.448}, "sites": [["Fe", "4a", 0.1138, 0.1138, 0.1138], ["Si", "4a", 0.4091, 0.4091, 0.4091]], "relaxed_in": "PBE", "starting_structure": "a calculated one from the Materials Project"}, "values": {"bulk_modulus_in_GPa": 218, "shear_modulus_in_GPa": 142, "Young's_modulus_in_GPa": 350}, "notes_on_the_results": {"notes": ["Elastic constants in GPa (atoms relaxed under strains of about 1%): C₁₁ = 384, C₁₂ = 135, C₄₄ = 155.", "A polycrystal, by Hill's mean: bulk modulus 218 GPa, shear modulus 142 GPa, Young's modulus 350 GPa, Poisson's ratio 0.23."]}, "run_times": {"this_calculation": ["Our DFT code, PBE relaxation in a fixed cell for the elastic constants, 2 runs (8 atoms, 15×15×15 k-mesh): 99 s (5 steps) and 2.2 min (4 steps) on 16 vCPUs."]}}